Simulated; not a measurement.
{"formula": "Sc2CuAl9", "space_group": "P4/mmm", "property": "relaxed structure and formation energy", "method": {"name": "r²SCAN", "program": "dft", "known_error": "On alloys and other crystals with few anions or none in our tests, it missed measured formation enthalpies by 0.05 eV per atom and volumes by 1.5% on average. Its competing phases and elements may have used any of our builds. Put on one zero, their energies agreed within 0.13 meV per atom in nine of ten, but about one magnetic run in fifty ended in another state."}, "notes": ["A learned potential took the relaxation's first steps, and DFT finished it. No distortion of lower symmetry was looked for, except any that an order of spins or orbitals brings, so the crystal may be unstable against one.", "The hull is built from a list of measured and predicted phases of these elements, in the same method. Most of those were relaxed by a learned potential and then loosely by DFT, which in a few left the potential's cell as it was.", "In our tests the cohesive energies of 22 transition metals missed by 0.4 eV per atom on average, and a compound carries its elements' errors in proportion.", "The states at the Fermi level are averaged over about 0.1 eV.", "A label such as Al1 counts that element's sites, in the structure's order.", "The formation energy is relative to hcp Sc (ferromagnetic in r²SCAN, unlike the real metal; the moments lower that metal by about 40 meV per Sc atom), fcc Cu and fcc Al.", "Our list of phases has no other structure of this formula, so none was compared."], "values": {"formation_energy_eV_per_atom": -0.3, "energy_above_hull_meV_per_atom": 73, "cohesive_energy_eV_per_atom": 3.99, "band_gap_eV": 0.0, "states_at_fermi_level_per_eV_per_atom": 0.33, "unenhanced_sommerfeld_coefficient_mJ_per_K2_per_mol_of_atoms": 0.77, "density_g_per_cm3": 3.36, "volume_Å3_per_atom": 16.32, "magnetic_order": "none", "dimensions_of_bonding": 3, "is_polar": false, "nearest_neighbours_Å": {"Al–Al": 2.73, "Cu–Al": 2.73, "Sc–Al": 2.85}, "neighbours": {"Sc": "12 Al (4 at 2.85, 4 at 2.88 and 4 at 2.92 Å) [cuboctahedron]", "Cu": "12 Al (8 at 2.73 and 4 at 2.85 Å) [cuboctahedron]", "Al1": "8 Al at 2.73 Å and 4 Cu at 2.85 Å [cuboctahedron]", "Al2": "8 Al (4 at 2.85 and 4 at 2.88 Å) and 4 Sc at 2.88 Å [cuboctahedron]", "Al3": "4 Sc at 2.85 Å and 8 Al (4 at 2.88 and 4 at 2.93 Å) [cuboctahedron]", "Al4": "2 Cu at 2.73 Å, 8 Al (2 at 2.73, 4 at 2.85 and 2 at 2.93 Å) and 2 Sc at 2.92 Å [cuboctahedron]"}, "shortest_distances_of_other_pairs_Å": {"Sc–Cu": 3.95}, "lowest_mixture_of_other_formulas": [{"formula": "ScAl3", "space_group": "Pm-3m", "share_of_atoms": 0.667, "formation_energy_eV_per_atom": -0.481, "structure_is_from": "the Materials Project"}, {"formula": "CuAl2", "space_group": "Fm-3m", "share_of_atoms": 0.25, "formation_energy_eV_per_atom": -0.211, "structure_is_from": "the Materials Project"}, {"formula": "Al", "share_of_atoms": 0.083}], "energy_above_that_mixture_meV_per_atom": 73}, "structure": {"cell": {"a": 4.037, "c": 12.016}, "sites": [["Sc", "2g", 0, 0, 0.329], ["Cu", "1a", 0, 0, 0], ["Al", "1c", 0.5, 0.5, 0], ["Al", "2e", 0, 0.5, 0.5], ["Al", "2h", 0.5, 0.5, 0.3293], ["Al", "4i", 0, 0.5, 0.1529]], "relaxed_in": "r²SCAN", "before_relaxation": {"source": "a calculated one from the Alexandria database", "space_group": "P4/mmm", "cell": {"a": 4.065, "c": 12.09}, "sites": [["Sc", "2g", 0, 0, 0.3287], ["Cu", "1a", 0, 0, 0], ["Al", "1c", 0.5, 0.5, 0], ["Al", "2e", 0, 0.5, 0.5], ["Al", "2h", 0.5, 0.5, 0.3286], ["Al", "4i", 0, 0.5, 0.1534]]}}, "notes_on_the_results": {"notes": ["No lower state came from starting with parallel or opposed spins."]}, "run_times": {"relaxation_and_ground_state": ["The learned potential PET-MAD, first guess at the structure, which DFT may not use (12 atoms): 11 s on 4 vCPUs (Intel Xeon).", "r²SCAN single point, 6 runs (12 atoms): from 9 s (144 k-points, light settings) to 19 s (144 k-points, spin-polarised, light settings) on 4 vCPUs (AMD EPYC), summing to 84 s.", "r²SCAN single point, 4 runs (24 atoms, 72 k-points, spin-polarised, light settings): 9 to 13 s each on 16 vCPUs (AMD EPYC), summing to 41 s.", "r²SCAN relaxation, 2 runs (12 atoms): 7 s (243 k-points, 5 steps) and 10 s (432 k-points, 4 steps) on 16 vCPUs (AMD EPYC).", "r²SCAN single point with band energies (12 atoms, 256 k-points, bands at 115 k-points): 7 s on 16 vCPUs (AMD EPYC).", "Together these used 24 vCPU-minutes."]}}